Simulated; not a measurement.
{"formula": "SrLaPd2P2", "space_group": "P-3m1", "property": "orbital make-up of the electronic states", "method": {"name": "r²SCAN, with Löwdin's projections of the states", "program": "our DFT code", "known_error": "In our tests on 61 crystals, our DFT code and VASP agreed within 0.05 eV on a centre and 1 point on a share nine times in ten, but another choice of orbitals often changes a share by 10 to 60% of itself, and typically moves a centre by 0.1 eV, or by 0.3 for an early metal's d and 0.7 for a metal's p."}, "notes": ["Our DFT code projects the states on free atoms' orbitals, made orthogonal by Löwdin's method, and our own script averages over energy, so counts and shares are approximate.", "A shell's centre is the mean energy of the middle 80% of its filled states, over all its element's atoms, and its marks are the means around their 10% and 90% points. Its count includes its share of the bonds, so a formally empty shell has one too.", "Energies are from the Fermi level, and states are counted down to −12 eV, or −17 for La 5d and P 3p. A shell may have gaps between its marks, so its centre is a mean and needn't be a level. Weight in a distant band can pull a mark far out, and the centre too.", "Densities of states are of both spins, and are converged to about 5%, except beside narrow peaks and in dips. Those at the Fermi level are averaged over about 0.1 eV, so beside a steep edge they take in its tail.", "The rest of the states lies in shells that aren't named, such as most elements' outer s, or in no orbital, as between the atoms. Most metals' empty p shells aren't projected on, so their neighbours' counts and shares take in part of that weight.", "The empty d shell of Sr is projected on for the shares, and not for the counts.", "The d shells of Sr and La are wide enough to take in part of the neighbours' states, so their weight in the filled states and at the Fermi level can be too high.", "The f shell of La is empty in the free atom, so its count is mixed in from other states, and its weight in the filled states and at the Fermi level depends much on the projection."], "structure": {"cell": {"a": 4.211, "c": 8.437}, "sites": [["Sr", "1a", 0, 0, 0], ["La", "1b", 0, 0, 0.5], ["Pd", "2d", "1/3", "2/3", 0.2543], ["P", "2d", "1/3", "2/3", 0.7382]], "relaxed_in": "r²SCAN", "starting_structure": "a calculated one from the Open Quantum Materials Database"}, "values": {"filled_shells": {"La 5d": {"electrons_per_atom": 2.0, "centre_eV": null, "lower_mark_eV": null, "upper_mark_eV": -0.7}, "La 4f": {"electrons_per_atom": 0.2, "centre_eV": -1.87, "lower_mark_eV": -5.0, "upper_mark_eV": -0.4}, "Pd 4d": {"electrons_per_atom": 9.3, "centre_eV": -3.23, "lower_mark_eV": -4.7, "upper_mark_eV": -1.4}, "P 3p": {"electrons_per_atom": 4.1, "centre_eV": -2.89, "lower_mark_eV": -5.0, "upper_mark_eV": -0.7}}, "states_at_the_fermi_level_per_eV_per_atom": 0.23, "mean_states_per_eV_per_atom_in_ranges_from_the_fermi_level": {"−1.5 to 0 eV": 0.67, "−0.3 to 0 eV": 0.25, "0 to 0.3 eV": 0.22, "0 to 1.5 eV": 0.29}, "shares_at_the_fermi_level_percent": {"P 3p": 38, "Pd 4d": 29, "La 5d": 14, "Sr 4d": 8, "La 4f": 3, "the rest": 8}, "states_at_the_fermi_level_per_eV_per_atom_of_its_element": {"Sr 4d": 0.1, "La 5d": 0.19, "La 4f": 0.042, "Pd 4d": 0.2, "P 3p": 0.26}}, "ground_state": {"method": "r²SCAN", "program": "our DFT code", "energy_above_hull_meV_per_atom": 0, "magnetic_order": "none"}, "notes_on_the_results": {"notes": ["Part of La 5d lies far down, among the s bands, which pull its lower mark down to −8.3 eV, and can pull its centre too, which comes out at −2.87 eV, so neither is given as a value.", "Within 1.5 eV of the Fermi level the density of states, per eV and atom and averaged over about 0.1 eV, is highest (1.33) at −0.75 eV. It stays above half of that from −1.18 to −0.58 eV. Within 1.5 eV of the Fermi level it is lowest (0.20) at +0.40 eV."]}, "run_times": {"this_property": ["Our DFT code, r²SCAN single point with density of states, 2 runs (6 atoms, 500 k-points, 2,592-point k-mesh for the density of states): 10 to 14 s each on 16 vCPUs (AMD EPYC).", "Of these, the runs added for the analysis of the shells (methods run: r²SCAN) used 2.7 vCPU-minutes.", "Of these, the runs added for the analysis of the Fermi level (methods run: r²SCAN) used 3.7 vCPU-minutes.", "A calculation may also rest on runs that weren't added for it."]}}